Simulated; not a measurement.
{"formula": "CeMoO4Cl", "space_group": "Pc", "property": "relaxed structure and ground state", "method": {"name": "r²SCAN+rVV10", "program": "dft", "in_general": "The crystal is relaxed with density functional theory in a plane-wave PAW code, using r²SCAN+rVV10, with spin. That is r²SCAN, a meta-GGA functional, with the nonlocal rVV10 term for dispersion forces. DFT starts from a learned potential's guess (PET-MAD or PET-OMat) where that lies near the starting structure, and from the starting structure too where the guess goes far. A few collinear magnetic orders are tried wherever a moment survives, and the relaxation keeps the starting symmetry unless such an order lowers it. All this is at 0 K, for perfectly ordered crystals, without zero-point energy, spin–orbit coupling or a Hubbard U."}, "notes": ["r²SCAN leaves the 4f electron of trivalent Ce at the Fermi level, which can make an insulator a metal. A partly filled 4f shell has several states in r²SCAN, and a calculation can end in one that is up to 0.1 eV per atom above the lowest."], "caution": "Some of these results are doubtful; see the notes after them.", "structure": {"cell": {"a": 9.513, "b": 5.782, "c": 7.87, "beta": 90.04}, "sites": [["Ce", "2a", 0, 0.0525, 0], ["Ce", "2a", 0.4159, 0.4464, 0.2492], ["Mo", "2a", 0.5658, 0.0013, 0.033], ["Mo", "2a", 0.8501, 0.494, 0.782], ["O", "2a", 0.4708, 0.2699, 0.5263], ["O", "2a", 0.4784, 0.2632, 0.9677], ["O", "2a", 0.5534, 0.0664, 0.2535], ["O", "2a", 0.6694, 0.5103, 0.2435], ["O", "2a", 0.7465, 0.0191, 0.4978], ["O", "2a", 0.8615, 0.431, 0.0029], ["O", "2a", 0.9392, 0.2294, 0.2765], ["O", "2a", 0.9439, 0.2379, 0.7181], ["Cl", "2a", 0.183, 0.4882, 0.997], ["Cl", "2a", 0.2328, 0.0077, 0.2487]], "relaxed_in": "r²SCAN+rVV10", "starting_structure": "a measured one from the Crystallography Open Database", "before_relaxation": {"space_group": "Pc", "cell": {"a": 9.551, "b": 5.793, "c": 7.95, "beta": 90.01}, "sites": [["Ce", "2a", 0, 0.0497, 0], ["Ce", "2a", 0.414, 0.4504, 0.2494], ["Mo", "2a", 0.5642, 0.002, 0.0349], ["Mo", "2a", 0.8492, 0.4941, 0.7833], ["O", "2a", 0.4694, 0.2714, 0.5238], ["O", "2a", 0.4751, 0.2634, 0.9682], ["O", "2a", 0.5465, 0.0702, 0.2514], ["O", "2a", 0.6711, 0.4984, 0.2404], ["O", "2a", 0.7446, 0.0269, 0.5009], ["O", "2a", 0.8568, 0.4391, 0.0015], ["O", "2a", 0.9351, 0.2304, 0.2746], ["O", "2a", 0.9403, 0.239, 0.7199], ["Cl", "2a", 0.1822, 0.4896, 0.9986], ["Cl", "2a", 0.2301, 0.0092, 0.2474]]}}, "values": {"volume_Å3_per_atom": 15.46, "density_g_per_cm3": 5.15, "formation_energy_eV_per_atom": -2.771, "cohesive_energy_eV_per_atom": 6.06, "band_gap_eV": 0.54, "least_direct_gap_eV": 0.54, "magnetic_order": "antiferromagnetic", "net_spin_moment_μB_per_formula_unit": 0.0, "largest_atomic_spin_moment_μB": 0.92}, "measured": ["Measured at 297 K: a = 9.551 Å, b = 5.793 Å, c = 7.950 Å and β = 90.01° (Jiao et al., Dalton Transactions, 2023; COD 7714750). The relaxed volume is 1.6% smaller. In the measured cell, the relaxed fractional coordinates put every atom within 0.09 Å of its measured place."], "notes_on_the_results": {"notes": ["Relaxed CeMoO₄Cl: space group Pc, 28 atoms in the primitive cell, 15.46 Å³ per atom, 5.15 g/cm³", "Neighbours: Ce1 and Ce2 have 6 O at 2.44 to 2.56 Å and 3 Cl at 2.97 to 3.08 Å [1 more Cl at 3.68 to 3.70 Å]. Mo1 and Mo2 have 5 O (4 at 1.75 to 1.81 and 1 at 2.24 Å) [MoO₅ trigonal bipyramid]. O1, O2, O7 and O8 have 1 Mo at 1.80 to 1.81 Å and 2 Ce at 2.46 to 2.53 Å. O3 and O6 have 2 Mo (1 at 1.78 and 1 at 2.24 Å) (156 to 157° apart) and 1 Ce at 2.55 to 2.56 Å. O4 and O5 have 1 Mo at 1.75 Å and 1 Ce at 2.44 to 2.45 Å. Cl1 and Cl2 have 3 Ce at 2.97 to 3.08 Å. The shortest Ce–Mo distance is 3.39 Å, Mo–Mo 3.94 Å and Ce–Ce 3.98 Å.", "DFT ends in this structure both from the starting structure and from a learned potential's guess.", "Formation energy: −2.771 eV per atom, from fcc Ce (space group Fm-3m), bcc Mo (space group Im-3m), O₂ molecules and Cl₂ molecules.", "Magnetism: undecided, since the states that were compared may fill their orbitals differently. The results here are for the one that ends lowest, which is antiferromagnetic, with no net moment. Spins are parallel out to 5.78 Å, and opposed in all of the Ce1–Ce2 pairs at 6.32 Å and in none of the Ce2–Ce2 pairs at 6.49 Å. The spins form (100) layers 4.0 to 5.6 Å apart, two up and two down. The moments within atomic spheres, whose radii are about 0.4 of each atom's shortest bond and so grow with it, are Ce1 ±0.92, Ce2 ±0.92 μB.", "This is the lowest state found from 19 collinear starts. On the structure relaxed from parallel spins, rougher runs with fewer k-points give the states these energies in meV per Ce, by the share of pairs that are opposed: none of Ce1–Ce1 at 3.99 Å, none of Ce2–Ce2 at 4.00 Å, all of Ce1–Ce2 at 4.96 Å and none at 6.32 Å, −38; this order (none of Ce1–Ce1 at 3.99 Å, none of Ce2–Ce2 at 4.00 Å, none of Ce1–Ce2 at 4.96 Å and all at 6.32 Å), −38; all of Ce1–Ce1 at 3.99 Å, all of Ce2–Ce2 at 4.00 Å, none of Ce1–Ce2 at 4.96 Å and all at 6.32 Å, −37; parallel, 0. With each relaxed and with the full k-points, this state lies 19.8 meV per Ce below parallel spins. The order that is lowest in the list ends 19.9 meV per Ce above this one. The list leaves out further states, from −37 up.", "In our runs on such 4f spins, the parallel order and the best opposed one mostly lie within a few meV, so a difference this large probably comes from another filling of the 4f orbitals. It isn't counted as a coupling of the spins, and the order is in doubt.", "Band gap (r²SCAN+rVV10): 0.54 eV, direct. That is in the zone of the magnetic cell, which is twice as large as the crystal's primitive cell and folds its bands."], "on_the_method": {"caveats": ["In our runs on such 4f spins, the parallel order and the best opposed one mostly lie within a few meV, so a difference this large probably comes from another filling of the 4f orbitals. It isn't counted as a coupling of the spins, and the order is in doubt."]}}, "run_times": {"this_calculation": ["The learned potential PET-MAD, first guess at the structure, which DFT may not use (28 atoms): 16 s on 4 vCPUs (AMD EPYC).", "r²SCAN+rVV10 single point, 28 runs: from 40 s (28 atoms, 36 k-points, spin-polarised, light settings) to 32 min (28 atoms, 96 k-points, spin-polarised) on 16 vCPUs, summing to 2.9 h.", "r²SCAN+rVV10 single point, 4 runs (56 atoms, 48 k-points, spin-polarised): 8.4 to 23 min each on 32 vCPUs (AMD EPYC), summing to 53 min.", "r²SCAN+rVV10 relaxation, with its SCF unconverged, 2 runs (spin-polarised): 14 min (28 atoms, 90 k-points) and 22 min (56 atoms, 50 k-points) on 16 vCPUs (Intel Xeon).", "r²SCAN+rVV10 relaxation, 6 runs (spin-polarised): from 14 min (56 atoms, 24 k-points, 8 steps) to 1.7 h (28 atoms, 90 k-points, 17 steps) on 32 vCPUs, summing to 3.7 h.", "r²SCAN+rVV10 relaxation, 3 runs (24 k-points, spin-polarised, 9 steps): from 6.0 min (28 atoms) to 12 min (56 atoms) on 16 vCPUs (AMD EPYC), summing to 31 min.", "r²SCAN+rVV10 single point with band energies, 2 runs (56 atoms, 50 k-points, spin-polarised): 12 min (bands at 20 k-points) and 18 min (bands at 69 k-points) on 16 vCPUs (AMD EPYC).", "Together these used 217 vCPU-hours."]}}